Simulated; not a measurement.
{"formula": "BiSb3Te6", "space_group": "Cm", "property": "second-order optical susceptibility", "method": {"name": "r²SCAN perturbation theory to third order, for the electrons at low frequency with the ions held, on the structure from r²SCAN+rVV10", "program": "The DFT code, with our own scripts for the figures over directions", "known_error": "The error of these figures isn't known, since our tests against measurement counted no such run."}, "notes": ["The response has local fields but no excitons, and keeps r²SCAN's own gap, which is about 0.4 eV on its k-mesh, though a mesh can miss the band edges.", "If spin–orbit coupling, which this response leaves out, makes the real gap narrower than r²SCAN's is without it, the electrons' response is probably larger, and if it closes or inverts the gap these values don't hold.", "Where a cation has a lone pair, as Pb, Bi and Sn can, r²SCAN can greatly overstate the polar distortion, as it did in PbTiO₃ and Sn₂P₂S₆.", "The remaining notes are on the crystal's structure and ground state.", "The ground state's two gaps alone don't show whether spin–orbit coupling has inverted the bands.", "Without spin–orbit coupling, the gap in r²SCAN+rVV10 of a compound of Pb, Bi or Po can be far wider than the real one, as it is in PbTe and Bi₂Te₃.", "With spin–orbit coupling a gap in r²SCAN+rVV10 is usually too narrow, unless the bands are inverted, so it needn't be nearer the real one than the gap without."], "caution": "Some of these results are doubtful; see the notes after them.", "structure": {"cell": {"a": 20.88, "b": 4.313, "c": 7.473, "beta": 96.87}, "sites": [["Bi", "2a", 0, 0, 0], ["Sb", "2a", 0.1931, 0, 0.3981], ["Sb", "2a", 0.4961, 0, 0.5022], ["Sb", "2a", 0.6881, 0, 0.8981], ["Te", "2a", 0.095, 0, 0.6962], ["Te", "2a", 0.2715, 0, 0.0896], ["Te", "2a", 0.4147, 0, 0.7988], ["Te", "2a", 0.5965, 0, 0.2028], ["Te", "2a", 0.7718, 0, 0.5937], ["Te", "2a", 0.9153, 0, 0.3132]], "relaxed_in": "r²SCAN+rVV10", "starting_structure": "a calculated one from the Alexandria database"}, "values": {"powder_d_pm_per_V": null, "largest_d_with_pump_and_harmonic_polarised_alike_pm_per_V": null}, "ground_state": {"method": "r²SCAN+rVV10", "program": "dft", "energy_above_hull_meV_per_atom": 0, "magnetic_order": "none"}, "notes_on_the_results": {"notes": ["This run failed a check, so its figures are only in these notes, as calculated, and aren't given as values. In r²SCAN+rVV10 the least direct gap is only 0.37 eV, under our limit of 0.7 eV, below which a response of third order depends strongly on the gap, and may not be converged.", "d = χ⁽²⁾/2 in pm/V, with x along a, y along b and z normal to both: d₁₃ = −122, d₃₂ = −62.6, d₃₁ = +28.4, d₁₁ = −14.1, d₃₃ = −5.29, d₁₂ = +1.05, and symmetry gives the rest.", "Kurtz and Perry's root mean square over orientations, as for a powder, is 91.0 pm/V. With the pump and its harmonic polarised alike, d reaches 167 pm/V, at θ = 40° from z and φ = 180° from x.", "The electrons' refractive index at low frequency is 4.821 for light polarised at θ = 84° from z and φ = 0° from x; 6.164 at θ = 6° from z and φ = 180° from x; 6.223 along b (x lies along a, and z is normal to a and b). Miller's ratio, the powder's d over the cube of the mean susceptibility of 32.3, is 0.003 pm/V. The run bounds its own numerical error at 2.22 pm/V in an entry of d."]}, "run_times": {"this_property": ["r²SCAN DFPT Raman tensors and χ⁽²⁾ with their ground state (10 atoms, 36 k-points, 600-point k-mesh for the density and further k-points of its own for the field's response): 1.9 h on 16 vCPUs (AMD EPYC)."]}}